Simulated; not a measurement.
{"formula": "Ca5Te4S", "space_group": "Immm", "property": "band gap", "method": {"name": "HSE06, without phonons or spin–orbit coupling, but for the values that name the coupling", "program": "dft", "known_error": "In our tests on 150 semiconductors to which it gave 1 to 4 eV, HSE06 missed the measured gap by 0.3 eV on average, and was up to about 1 eV too narrow in ionic ones."}, "notes": ["The change that spin–orbit coupling makes to the gap is from HSE06 made self-consistent with it.", "In our tests on 16 gaps under 4 eV, HSE06 with the coupling was 0.2 eV narrower than measured on average, and it can be 1 eV narrower in an ionic crystal.", "Coordinates of k are in the reciprocal axes of the conventional cell."], "values": {"band_gap_eV": 2.22, "gap_type": "indirect", "valence_top_at": "Γ", "conduction_bottom_at": "zone-boundary point k = (0.5, 0, 0.5)", "least_direct_gap_eV": 2.47, "least_direct_gap_at": "zone-boundary point k = (0, 0, 1)", "band_gap_with_spin_orbit_eV": 2.0, "least_direct_gap_with_spin_orbit_eV": 2.26}, "structure": {"cell": {"a": 4.369, "b": 6.245, "c": 22.054}, "sites": [["Ca", "2a", 0, 0, 0], ["Ca", "4i", 0, 0, 0.2027], ["Ca", "4i", 0, 0, 0.4117], ["Te", "4j", 0.5, 0, 0.0993], ["Te", "4j", 0.5, 0, 0.3052], ["S", "2d", 0.5, 0, 0.5]], "relaxed_in": "r²SCAN+rVV10", "starting_structure": "a calculated one from the Alexandria database"}, "ground_state": {"method": "r²SCAN+rVV10", "program": "dft", "energy_above_hull_meV_per_atom": 41, "band_gap_eV": 1.79, "band_gap_with_spin_orbit_eV": 1.59, "magnetic_order": "none"}, "run_times": {"this_property": ["HSE06 single point with band energies, 2 runs (10 atoms): 15 s (15 k-points, bands at 2 k-points) and 24 s (36 k-points, bands at 1 k-point) on 16 vCPUs (AMD EPYC).", "HSE06+SOC single point with band energies (10 atoms, 15 k-points, bands at 2 k-points): 92 s on 16 vCPUs (AMD EPYC).", "Together these used 35 vCPU-minutes."]}}